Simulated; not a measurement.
{"formula": "CrVO4", "space_group": "C2/m", "property": "vacancy", "of": {"defect": "V vacancy", "site": ["V", "4i", 0.2743, 0, 0.8986], "charge": 0}, "method": {"name": "r²SCAN+U (U = 1 eV on Cr and 1 eV on V) supercell, relaxed in a fixed cell", "program": "dft", "known_error": ""}, "notes": ["It is in an antiferromagnetic supercell of 96 atoms that repeats every 8.8 Å.", "With a U, the energy of elemental V has a shift that is fitted to measured formation enthalpies.", "In the compound the chemical potential of V is at most its element's, and wherever it is lower, the vacancy costs less by as much.", "Only the neutral defect was calculated, though in a crystal with a gap a charged one may cost less.", "An element's sites are numbered in the order in which the structure lists them.", "The remaining notes are on the crystal's structure and ground state.", "A real form can lie above another if it is made at high pressure or temperature. DFT can also misrank two forms, as r²SCAN puts rutile above anatase, and hcp Co above bcc.", "In our tests on oxides, the gap in r²SCAN with a U missed measured ones by 0.5 eV on average, and was about as often too wide as too narrow.", "r²SCAN+U can choose the wrong magnetic order, or give one to a crystal that really has none."], "structure": {"cell": {"a": 9.802, "b": 8.846, "c": 6.821, "beta": 107.36}, "sites": [["Cr", "4g", 0, 0.1796, 0], ["Cr", "4i", 0.2024, 0, 0.3575], ["V", "4h", 0, 0.2514, 0.5], ["V", "4i", 0.2743, 0, 0.8986], ["O", "4i", 0.1395, 0, 0.0408], ["O", "4i", 0.2069, 0, 0.6401], ["O", "8j", 0.0456, 0.153, 0.2996], ["O", "8j", 0.1347, 0.3402, 0.0274], ["O", "8j", 0.1447, 0.3535, 0.6107]], "relaxed_in": "r²SCAN+U (U = 1 eV on Cr and 1 eV on V)", "starting_structure": "a measured one from the Crystallography Open Database"}, "values": {"formation_energy_with_its_atom_put_in_its_element_eV": 10.39, "element_as": "V's fitted energy", "change_of_net_moment_muB": null}, "ground_state": {"method": "r²SCAN+U", "program": "dft", "energy_above_hull_meV_per_atom": 12, "magnetic_order": "antiferromagnetic"}, "notes_on_the_results": {"notes": ["Of the sites that DFT relaxed, the cheapest is V2.", "Relaxing moves the nearest atoms: 4 O by 0.14 to 0.29 Å outwards.", "It has a net moment of 2.35 μB. This cell's electrons don't divide between the spins in whole numbers, as a lone defect's would, so its moment is unsure. The crystal's gap in r²SCAN+U is 2.41 eV, and the vacancy leaves 2.0 electrons in it, about 0.8 eV above the valence band, and 5.0 empty states in it, about 1.3 eV above the valence band (from 0.9 to 1.6 eV in this cell), and 2.0 empty states in it, about 2.1 eV above the valence band. Further empty levels lie down to about 0.2 eV under the conduction band, and further filled levels lie up to about 0.2 eV above the valence band.", "If V's charge in the crystal is +5, as was assumed, its vacancy leaves five holes. A U can hold them on single atoms, so relaxations were started with them on chosen atoms, and with none chosen. In the lowest, they go partly to 3 Cr at 3.5 Å from the empty site. The moment within those atoms' spheres is 1.0 to 1.4 μB, against 2.3 in the crystal. Every start ended in that state. No start put a lone hole on a single anion. Other placements may be lower.", "A learned potential (PET-OMat) finds the crystal itself ready to distort, which may be its own error, so DFT started from the undistorted crystal. There was no general search for other minima, and one may be lower. Five further starting structures for DFT, on one of the sites, had a new bond or two between the vacancy's anions, or one anion moved into the empty site. Those gave no clearly lower form. Also relaxed: V2 from a starting structure with bonded anions, 0.07 eV higher (its largest move is O's 1.76 Å, its shortest new contact is O–O at 1.29 Å and its highest filled level lies about 0.8 eV above the valence band); V2 from a starting structure with an anion in the empty site, 0.22 eV higher (its largest move is O's 1.78 Å, its shortest new contact is O–O at 1.29 Å and its highest filled level lies about 0.8 eV above the valence band); V1, 0.43 eV higher (its largest move is O's 0.36 Å and its highest filled level lies about 1.1 eV above the valence band); V2 from a starting structure with bonded anions, 1.86 eV higher; V2 from a starting structure with an anion in the empty site, 2.57 eV higher; V2 from a starting structure with bonded anions, 2.67 eV higher.", "The remaining notes are on the crystal's structure and ground state.", "The crystal lies 12 meV per atom above another structure of this formula, a measured one (COD 1537316) in space group Cmcm."]}, "run_times": {"this_property": ["The learned potential PET-OMat, relaxations of a supercell with a vacancy (95 atoms, 2 defect positions): 2.5 min on 16 vCPUs (Intel Xeon).", "r²SCAN+U relaxation in a fixed cell, 23 runs (9 k-points, spin-polarised): from 1.9 min (96 atoms, 6 steps) to 30 min (95 atoms, 13 steps) on 16 vCPUs, summing to 3.2 h.", "r²SCAN+U single point, 4 runs (spin-polarised): from 17 s (48 atoms, 18 k-points) to 6.7 min (95 atoms, 18 k-points) on 16 vCPUs, summing to 9.5 min.", "Together these used 55 vCPU-hours.", "Its runs, timed or not, include those on the perfect crystal, but not any shared ones behind its element's energy."]}}